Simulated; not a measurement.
{"formula": "NiCu", "space_group": "Fd-3m", "property": "magnetic moments under pressure", "method": {"name": "r²SCAN, from cells of slightly less and more volume with the shape and atoms relaxed, at 0 K", "program": "dft", "known_error": "In our tests of r²SCAN on three strongly magnetic metals, the net moment's fall with pressure was within 12% of the measured one in two of them, but three times too small in YFe₂, and in 29 crystals whose d ln m/d ln V was 1 or more, another meta-GGA found no magnetic order in half, and typically differed by a factor of two in the rest."}, "caution": "Some of these results are doubtful; see the notes after them.", "values": {"log_moment_slope_with_log_volume": 2.78, "hydrostatic_bulk_modulus_GPa": 187}, "structure": {"origin_choice": 2, "cell": {"a": 5.597}, "sites": [["Ni", "8a", 0.125, 0.125, 0.125], ["Cu", "8b", 0.375, 0.375, 0.375]], "relaxed_in": "r²SCAN", "starting_structure": "a calculated one from the Alexandria database"}, "ground_state": {"method": "r²SCAN", "program": "dft", "energy_above_hull_meV_per_atom": 109, "magnetic_order": "ferromagnetic"}, "notes_on_the_results": {"notes": ["With 2% less and more volume (steps of 0.02 in ln V), and the shape and atoms relaxed, in the same magnetic order, the pressure changes by +3.92 and −3.55 GPa, which is a bulk modulus of 187 GPa.", "The integral of the spin density's size, which is 0.28 μB per atom, changes by −5.68% when squeezed and by +5.42% when stretched, so d ln m/d ln V is 2.78. The net moment changes by −0.023 and +0.022 μB per formula unit.", "In this method a strain lowers the structure's energy, so it is mechanically unstable, and these results are for it with its symmetry kept.", "The remaining notes are on the crystal's structure and ground state.", "Another structure of this formula, one from the Materials Project in space group R-3m, lies 69 meV per atom below the crystal.", "DFT often gives a metal weak moments that the real one lacks, so this one's may not be real."]}, "run_times": {"this_property": ["r²SCAN relaxation in a fixed cell, 3 runs (4 atoms, 17×17×17 k-mesh, spin-polarised, 1 step): 8 to 12 s each on 16 vCPUs (Intel Xeon), summing to 32 s."]}}